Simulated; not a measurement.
{"formula": "C12H12N4S2", "space_group": "P2_1/c", "property": "band gap", "method": {"name": "HSE06, without phonons or spin–orbit coupling, but for the values that name the coupling", "program": "dft", "known_error": ""}, "notes": ["HSE06's band edges were sought on its k-mesh, at points where the ground state's bands lie at or near their edges, and where its own levels pointed to a narrower gap. So a place that symmetry doesn't fix is usually taken from those bands, and is only rough.", "Coordinates of k are in the reciprocal axes of the conventional cell."], "caution": "The crystal's structure or ground state is in some doubt; see the notes after the results.", "values": {"band_gap_eV": 3.8, "gap_type": "indirect", "valence_top_at": "near k = (0.37, 0, 0.22)", "conduction_bottom_at": "Γ", "least_direct_gap_eV": 3.89, "least_direct_gap_at": "Γ", "band_gap_with_spin_orbit_eV": 3.8}, "structure": {"cell": {"a": 7.503, "b": 9.551, "c": 9.649, "beta": 117.94}, "sites": [["C", "4e", 0.0554, 0.0147, 0.4644], ["C", "4e", 0.2458, 0.5595, 0.9998], ["C", "4e", 0.2472, 0.5348, 0.7135], ["C", "4e", 0.2591, 0.0087, -0.0126], ["C", "4e", 0.2813, 0.151, 0.0208], ["C", "4e", 0.285, 0.1906, 0.1602], ["H", "4e", 0.0096, 0.0976, 0.3772], ["H", "4e", 0.2549, 0.5321, 0.3807], ["H", "4e", 0.2855, 0.6365, 0.0932], ["H", "4e", 0.2937, 0.2274, 0.9429], ["H", "4e", 0.3025, 0.2003, 0.6963], ["H", "4e", 0.3709, 0.0132, 0.5302], ["N", "4e", 0.2426, 0.5857, 0.5824], ["N", "4e", 0.2672, 0.0991, 0.2574], ["S", "4e", 0.2281, 0.6637, 0.8354]], "relaxed_in": "r²SCAN+rVV10", "starting_structure": "a measured one from the Crystallography Open Database"}, "ground_state": {"method": "r²SCAN+rVV10", "program": "dft", "energy_above_hull_meV_per_atom": 248, "band_gap_eV": 2.97, "magnetic_order": "none"}, "notes_on_the_results": {"notes": ["Spin–orbit coupling doesn't change the gap in r²SCAN on this structure, and so is taken not to change HSE06's.", "The remaining notes are on the crystal's structure and ground state.", "Its volume ends 7% smaller than in the measured structure from which it began. The calculation leaves out thermal and zero-point expansion.", "Another structure of this formula, a measured one (COD 4510572) in space group P2_1/c too, made of separate C₆H₆N₂S molecules, lies 61 meV per atom below the crystal."]}, "run_times": {"this_property": ["HSE06 single point with band energies (60 atoms, 20 k-points, bands at 7 k-points): 26 s on 32 vCPUs (Intel Xeon).", "r²SCAN single point, 2 runs (60 atoms): 11 s (20 k-points) and 29 s (72 k-points) on 16 vCPUs (Intel Xeon).", "r²SCAN single point with band energies, 2 runs (60 atoms, 20 k-points): 20 s (bands at 16 k-points) and 56 s (bands at 68 k-points) on 16 vCPUs (Intel Xeon).", "r²SCAN+SOC single point with band energies (60 atoms, 20 k-points, with a search for the band edges over many further k-points): 41 s on 16 vCPUs (Intel Xeon).", "Together these used 56 vCPU-minutes.", "Of these, the runs added for a study of the band edges with spin–orbit coupling (methods run: r²SCAN, r²SCAN+SOC) used 42 vCPU-minutes.", "A calculation may also rest on runs that weren't added for it."]}}